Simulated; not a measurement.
{"property": "adsorption energy", "adsorbate": "EtOH", "adsorbate_name": "ethanol", "adsorbate_formula": "C2H6O", "surface": "a free monolayer of h-BN", "series": ["Adsorption of water and the alcohols, ROH, on a free monolayer of h-BN, changing the group R", "Adsorption of EtOH on layered materials, changing the material"], "definition": "The energy of the slab with one adsorbate, less those of the relaxed clean slab and the free adsorbate, so that a negative one means binding. It has no zero-point, thermal or spin–orbit term.", "method": "Plane-wave PAW DFT, with a dipole correction and Gaussian smearing of 0.01 eV, extrapolated to none. r²SCAN+rVV10 relaxed the slabs at a cutoff of 570 eV with the Γ point. rev-vdW-DF2, RPBE-D3, HSE06-D3 and ωB97M-V are self-consistent single points on those structures, at 510 eV (570 for ωB97M-V). D3 is the dftd3 library's, with zero damping for RPBE and Becke–Johnson damping for HSE06. The free adsorbate is in a box, at Γ, relaxed from a conformer that the learned potential OrbMol chose. The DFT code's cutoffs are the middle of a smooth edge, and its single points have its search for lower electronic states. The slab's runs have no spin, and that with the adsorbate was tested for a magnetic state.", "slab": "The sheet has the bulk crystal's lattice, and one atom is held so that it can't drift. Its cell has 25 B and 25 N, and one adsorbate on one side, which is 0.74 per nm².", "search": "The learned potential PET-MAD with D3 proposed poses from 80 starts and 48 further moves. DFT took a few steps in 10 trials, and went on to relax 4. The search was for the whole molecule, and didn't look for its reactions, whose products may lie much lower. Starts were put in contact, so a barrier may lie between the gas and a structure here.", "known_errors": "Against 9 measured energies of hydrocarbons, N₂ and CO on graphite or graphene, r²SCAN+rVV10 passed our check. It missed them by 0.01 eV on average (3% of their mean), and changes between like cases by 0.02 eV (7%). The other methods' errors in the energies were 6% in rev-vdW-DF2 and 6% in RPBE-D3. No other layered crystal was checked, so this case counts as unchecked. In 76 adsorptions of molecules on silicon and, less often, its oxide and nitride, mostly weak ones, the mean differences from our values corrected to CCSD(T) were 8% (0.05 eV) for r²SCAN+rVV10, 10% for rev-vdW-DF2, 12% for ωB97M-V, 15% for RPBE-D3 and 17% for HSE06-D3. In 70 random cases, two searches that were at least as thorough as this one differed by over 0.05 eV in five (by up to 1.2 eV, or about 50%), and in a sixth only one of them found a minimum with the molecule whole. So a lower structure is missed in a few per cent or more. In 25 cases, 1.3 to 2 times the area moved the energy by 0.02 eV on average (1%), and 0.19 at most. In 27 cases on nine crystalline faces, a slab half as thick again moved it by 0.01 eV on average (1%) and 0.08 at most, but on rutile TiO₂(110) the thickness moved it by up to 0.3 eV (12%).", "adsorption_energy_eV": {"r²SCAN+rVV10": -0.28, "rev-vdW-DF2": -0.26, "RPBE-D3": -0.29, "HSE06-D3": -0.27, "ωB97M-V": -0.3}, "agreement": "The 5 functionals agree on the sign. They span 0.04 eV, or 14% of r²SCAN+rVV10's value.", "in_r²SCAN+rVV10": {"geometry": {"about": "A bond here is a distance within 0.4 Å of the sum of two covalent radii, or 0.3 Å with H.", "binding": "No atom of it is within bonding distance of the surface. It donates 1 hydrogen bond.", "hydrogen_bonds_ang": [{"adsorbate O–H···N": 2.38}], "height_of_its_lowest_O_over_the_outermost_B_and_N_ang": 3.1, "largest_move_in_the_slab_but_for_H_ang": {"N": 0.04}, "shortest_distance_to_its_periodic_images_ang": 9.61}, "parts_of_the_energy_eV": {"straining_the_slab": 0.01, "straining_the_adsorbate": 0.0, "joining_the_two_in_those_shapes": -0.29}, "rVV10's_term_within_the_whole_eV": -0.16, "bader_charges_e": {"net_on_the_adsorbate's_atoms": -0.02, "at_its_closest_bonds_before_and_after": {"adsorbate H (which had bonds to 1 O)": [0.56, 0.55], "surface N (which had bonds to 3 B)": [-2.31, -2.31]}}, "dipole_of_the_free_adsorbate_debye": 1.54, "shift_of_the_vacuum_level_on_adsorption_eV": 0.22, "other_relaxed_structures": [{"binding": "No atom of it is within bonding distance of the surface, and it has no ordinary hydrogen bond.", "energy_from_the_same_zero_eV": -0.28}], "structure": {"about": "In Å, from the slab's nearest atom, with z along the outward normal.", "cell_ang": [[12.503, 0.0, 0.0], [-6.251, 10.828, 0.0], [0.0, 0.0, 21.0]], "adsorbate": ["C 1.46 -1.58 3.60", "C 0.00 -1.92 3.39", "O -0.79 -0.77 3.09", "H 1.57 -0.88 4.42", "H 1.88 -1.13 2.70", "H 2.03 -2.48 3.82", "H -0.11 -2.67 2.59", "H -0.44 -2.34 4.29", "H -0.41 -0.35 2.31"], "nearest_atoms_of_the_slab": ["N 0.00 0.00 0.00", "B 0.00 -1.45 -0.04", "B -1.25 0.72 -0.02", "B 2.50 -1.44 -0.02", "N -1.25 -2.17 -0.05", "N 1.25 -2.17 -0.04", "N 2.50 0.00 -0.01", "B -1.25 -3.61 -0.03", "B 1.25 0.72 -0.01", "B 1.25 -3.61 -0.03", "N 0.00 -4.33 -0.03", "N -2.50 0.00 -0.03", "B -2.50 -1.44 -0.02", "N 3.75 -2.17 -0.01", "N -1.25 2.17 -0.01", "B 3.75 0.72 -0.01", "N 1.25 2.17 0.00"]}}, "orbital_levels_from_the_vacuum_eV": {"about": "A thin slab's edges differ from a thick crystal's, and may be those of either face. An empty level within 1.2 eV of the vacuum is left out.", "r²SCAN+rVV10": {"clean_slab_over_the_whole_zone": {"highest_filled": -6.03}, "free_adsorbate": {"highest_filled": -6.51}, "clean_slab_on_the_mesh": {"highest_filled": -6.44}, "with_the_adsorbate_on_the_mesh": {"highest_filled": -6.56, "shares_of_those_on_the_adsorbate": [0.9]}}, "HSE06": {"clean_slab_over_the_whole_zone": {"highest_filled": -6.57}, "free_adsorbate": {"highest_filled": -7.46}, "clean_slab_on_the_mesh": {"highest_filled": -7.0}, "with_the_adsorbate_on_the_mesh": {"highest_filled": -7.22, "shares_of_those_on_the_adsorbate": [0.01]}}}, "runs_below": "They are those on the slab with its adsorbate, and any that ran out of memory. The references' had like inputs, and are left out with their warnings. The first steps were stopped after six on purpose, which the DFT code can call a failure.", "run_times": ["search for poses with the learned potential PET-MAD-S 1.6.0 and D3 (59 atoms): 768 s on 16 vCPUs (AMD EPYC).", "r²SCAN+rVV10 first steps from several poses in the DFT code, 3 runs (59 atoms): 98 to 203 s each on 8 vCPUs (AMD EPYC).", "r²SCAN+rVV10 relaxation, 4 runs (59 atoms): 20 to 156 s each on 8 vCPUs (AMD EPYC).", "r²SCAN+rVV10 single point, 2 runs (59 atoms): 66 to 120 s each on 8 vCPUs (AMD EPYC).", "rev-vdW-DF2 and RPBE single points (59 atoms): 21 s on 8 vCPUs (AMD EPYC).", "HSE06 single point (59 atoms): 17 s on one H200.", "ωB97M-V single point (59 atoms): 13 s on one H200."]}